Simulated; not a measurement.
{"formula": "Yb2Be2NiSi2O10", "space_group": "P2_1/c", "property": "relaxed structure and formation energy", "method": {"name": "r²SCAN+U (U = 2.4 eV on Ni)", "program": "our DFT code", "known_error": "On oxides and halides with a U in our tests, it missed measured formation enthalpies by 0.03 eV per atom and volumes by 1% on average."}, "notes": ["The values with spin–orbit coupling rest on a further run, with no atom moved and the spins started along c. All the others leave it out. In our tests on six compounds, our DFT code and VASP differed by 0.01 eV per atom on average in the coupling's effect on the formation energy.", "The hull is built from a list of measured and predicted phases of these elements, in the same method. Most of those were relaxed by a learned potential and then loosely by DFT, which in a few left the potential's cell as it was.", "The energies of the metals with a U, and of O₂, F₂ and Cl₂, each have a shift that is fitted to measured formation enthalpies.", "A label such as O1 counts that element's sites, in the structure's order.", "Our list of phases has no other structure of this formula, so none was compared.", "r²SCAN binds trivalent Yb too weakly, by about 0.6 eV for each Yb atom beyond its usual error, and divalent YbCl₂ by 0.4, in our tests against measurement. It also puts Yb's filled 4f levels too high, which narrows the gap of a compound of divalent Yb or closes it.", "Beside the open 4f shell of trivalent Ce, Eu or Yb, the gap in r²SCAN+U usually opens at the 4f levels, and was 4 to 8 times too narrow in our tests on five oxides.", "r²SCAN+U can choose the wrong magnetic order, or give one to a crystal that really has none."], "caution": "Some of these results are doubtful; see the notes after them.", "values": {"formation_energy_eV_per_atom": -3.067, "energy_above_hull_meV_per_atom": 0, "band_gap_eV": 0.37, "gap_is_direct": false, "least_direct_gap_eV": 0.4, "density_g_per_cm3": 6.23, "volume_Å3_per_atom": 10.03, "magnetic_order": "ferrimagnetic", "kind_of_order_is_decided_in_this_method": true, "net_moment_μB_per_formula_unit": 0.0, "formation_energy_with_spin_orbit_eV_per_atom": -3.08, "band_gap_with_spin_orbit_eV": 0.43, "dimensions_of_bonding": 3, "is_polar": false, "nearest_neighbours_Å": {"Be–O": 1.57, "Si–O": 1.61, "Ni–O": 2.04, "Yb–O": 2.27}, "neighbours": {"Yb": "8 O at 2.27 to 2.60 Å [distorted YbO₈ square antiprism]", "Be": "4 O (1 at 1.57, 2 at 1.63 and 1 at 1.64 Å) [BeO₄ tetrahedron, angles 101 to 118°]", "Ni": "6 O (2 at 2.04, 2 at 2.12 and 2 at 2.17 Å) [NiO₆ octahedron, angles 72 to 108°]", "Si": "4 O at 1.61 to 1.65 Å [SiO₄ tetrahedron, angles 104 to 118°]", "O1": "1 Be at 1.57 Å, 1 Ni at 2.04 Å and 2 Yb at 2.33 and 2.44 Å", "O2": "1 Si at 1.61 Å and 2 Yb at 2.27 and 2.30 Å", "O3 and O4": "1 Be at 1.63 to 1.64 Å, 1 Si at 1.64 to 1.65 Å, 1 Ni at 2.12 to 2.17 Å and 1 Yb at 2.34 to 2.35 Å", "O5": "1 Si at 1.63 Å, 1 Be at 1.63 Å and 2 Yb at 2.40 and 2.60 Å"}, "shortest_distances_of_other_pairs_Å": {"Be–Si": 2.75, "Be–Ni": 2.76, "Yb–Be": 3.04, "Ni–Si": 3.17, "Yb–Ni": 3.32, "Yb–Si": 3.43, "Be–Be": 3.49, "Si–Si": 3.57, "Yb–Yb": 3.76}, "lowest_mixture_of_other_formulas": [{"formula": "Yb2Si2O7", "space_group": "C2/m", "share_of_atoms": 0.647, "formation_energy_eV_per_atom": -3.389, "structure_is_from": "the Materials Project"}, {"formula": "BeO", "space_group": "P6_3mc", "share_of_atoms": 0.235, "formation_energy_eV_per_atom": -3.052, "structure_is_from": "the Materials Project"}, {"formula": "NiO", "space_group": "Fm-3m", "share_of_atoms": 0.118, "formation_energy_eV_per_atom": -1.234, "structure_is_from": "the Materials Project"}], "energy_above_that_mixture_meV_per_atom": -11}, "structure": {"cell": {"a": 4.677, "b": 7.387, "c": 9.866, "beta": 89.9}, "sites": [["Yb", "4e", -0.0005, 0.1062, 0.3271], ["Be", "4e", 0.4589, 0.0863, 0.8363], ["Ni", "2a", 0, 0, 0], ["Si", "4e", 0.5159, 0.2185, 0.577], ["O", "4e", 0.2055, 0.5895, 0.669], ["O", "4e", 0.2424, 0.5796, 0.9741], ["O", "4e", 0.3096, 0.2095, 0.9545], ["O", "4e", 0.3016, 0.6096, 0.3616], ["O", "4e", 0.3023, 0.1542, 0.698]], "relaxed_in": "r²SCAN+U (U = 2.4 eV on Ni)", "before_relaxation": {"source": "a calculated one from the Materials Project", "space_group": "P2_1/c", "cell": {"a": 4.657, "b": 7.487, "c": 10.087, "beta": 90.63}, "sites": [["Yb", "4e", 0.0016, 0.1155, 0.3227], ["Be", "4e", 0.4458, 0.0821, 0.8445], ["Ni", "2a", 0, 0, 0], ["Si", "4e", 0.4962, 0.221, 0.5819], ["O", "4e", 0.2134, 0.5802, 0.6527], ["O", "4e", 0.2826, 0.5691, 0.9768], ["O", "4e", 0.2848, 0.1994, 0.9635], ["O", "4e", 0.287, 0.6161, 0.3685], ["O", "4e", 0.3054, 0.1574, 0.7075]]}}, "notes_on_the_results": {"notes": ["DFT reaches this structure both by itself and after a learned potential has taken the relaxation's first steps. No distortion of lower symmetry was looked for, except any that an order of spins or orbitals brings, so the crystal may be unstable against one.", "Through its 8 O, Yb shares edges with 3 Yb, 2 Be and 2 Ni, and corners with 2 Be and 6 Si. Through its 4 O, Be shares edges with 2 Yb and 1 Ni, and corners with 2 Yb, 1 Ni and 3 Si. Through its 6 O, Ni shares edges with 4 Yb and 2 Be, and corners with 2 Be and 4 Si. Through its 4 O, Si shares corners with 6 Yb, 3 Be and 2 Ni.", "The formation energy is relative to fcc Yb, hcp Be, Ni's fitted energy, diamond Si and O₂'s fitted energy.", "The relaxed crystal is itself among the listed phases, one from the Materials Project, and the Materials Project or the COD lists a sample in its space group.", "Occupations of the d shells' natural orbitals, out of 1 for each spin, with U = 2.4 eV on Ni: Ni, majority 1.00 × 4, 0.99 and minority 1.00, 0.99 × 2, 0.17, 0.11.", "The electrons with a U may settle in several states, and this is the lowest that a search found in this cell.", "The band gap is indirect, from the zone-boundary point k = (0.5, 0, 0) to Γ. Both edges of the gap belong to the spin of the negative moments. The least direct gap within one spin lies at the zone-boundary point k = (0.5, 0, 0). Here k is in the reciprocal axes of the conventional cell.", "Spin–orbit coupling changes the gap by at most a third, and on average narrows the direct gaps by under a third of the least one, so the bands are taken not to be inverted by it. Its band edges weren't searched for again with spin–orbit coupling, so its gap with that may be too wide."]}, "run_times": {"relaxation_and_ground_state": ["The learned potential PET-OMat, first guess at the structure, which DFT may not use (34 atoms): 12 s on 4 vCPUs (AMD EPYC).", "Our DFT code, r²SCAN+U single point, 29 runs: from 33 s (34 atoms, 48 k-points, light settings) to 23 min (68 atoms, 24 k-points, spin-polarised, light settings) on 16 vCPUs (AMD EPYC), summing to 2.2 h.", "Our DFT code, r²SCAN+U single point, 5 runs (34 atoms, spin-polarised): from 4.1 min (128 k-points) to 19 min (120 k-points) on 32 vCPUs (AMD EPYC), summing to 38 min.", "Our DFT code, r²SCAN+U single point, 2 runs (34 atoms, 16 k-points, spin-polarised, light settings): 2.8 to 3.0 min each on 4 vCPUs (AMD EPYC).", "Our DFT code, r²SCAN+U search for the lowest filling of the orbitals, 3 runs (34 atoms, spin-polarised, light settings): from 5.0 min (12 k-points) to 35 min (8 k-points) on 4 vCPUs (AMD EPYC), summing to 50 min.", "Our DFT code, r²SCAN+U relaxation, with its SCF unconverged, 3 runs (34 atoms, spin-polarised): from 2.4 min (54 k-points) to 5.5 min (48 k-points) on 16 vCPUs (AMD EPYC), summing to 11 min.", "Our DFT code, r²SCAN+U relaxation, 2 runs (34 atoms, spin-polarised): 10 min (60 k-points, 8 steps) and 16 min (48 k-points, 5 steps) on 32 vCPUs (AMD EPYC).", "Our DFT code, r²SCAN+U relaxation (34 atoms, 54 k-points, spin-polarised, 7 steps): 29 min on 16 vCPUs (AMD EPYC).", "Our DFT code, r²SCAN+U single point, with its SCF unconverged, 2 runs (34 atoms, spin-polarised): 5.4 min (48 k-points, light settings) and 11 min (120 k-points) on 16 vCPUs (AMD EPYC).", "Our DFT code, r²SCAN+U single point with band energies, 3 runs (34 atoms, spin-polarised): from 3.2 min (36 k-points, bands at 19 k-points) to 17 min (120 k-points, bands at 125 k-points) on 16 vCPUs (AMD EPYC), summing to 36 min.", "Our DFT code, r²SCAN+U+SOC single point with band energies (34 atoms, 36 k-points, bands at 19 k-points): 24 min on 16 vCPUs (AMD EPYC).", "Together these used 104 vCPU-hours."]}}